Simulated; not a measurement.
{"material": "amorphous SiO₂/largely crystalline HfO₂ with an oxide layer of 75% Po and 25% Lu", "family": "dipole layers between amorphous silica and largely crystalline hafnia", "design": {"dopant": "Lu", "codopant": "Po", "share": 75}, "added_cations_1e14_per_cm2": {"Lu": 1.81, "Po": 5.44}, "method": "Learned potentials made this structure. NEP89 quenched the two films, and PET-MAD relaxed them, and then, with every mass set to 25 u, melted the middle of the stack at 5000 K, held it at 3200 K for 4.5 ps, cooled it to 1400 K in 9 ps and then to 100 K, and relaxed it. r²SCAN at 500 eV (PAW, Γ point, dipole correction) then relaxed it for up to 12 steps, towards 0.12 eV/Å. Atoms tagged 0 stayed where the potentials put them, and those tagged 2 moved as one body. The undoped stacks' and crystalline oxides' values were calculated beforehand in the DFT code, with the same PAW files. A threshold shift is the vacuum step of a blank, which is the same stack with a layer of HfO₂, less this stack's.", "check_against_measurements": "This method missed its check: for six elements, differences between mean shifts were 0.32 V off, where 0.25 was allowed and predicting no change gives 0.44. That supports a large change's direction, and not its size. The other quantities are unchecked. No measured shift was compared for Lu. No measured shift was compared for Po.", "limits": "There is no silicon channel, gate metal or fixed charge, and the layer was put at the interface by hand. The potentials have no explicit long-range electrostatics. PET-MAD's energies favour large dipoles more than r²SCAN's do, so it probably exaggerates differences between layers. The slab's free faces can set its gap. The melt's height is fixed by an assumed volume for each oxide, which the added thickness mostly repeats.", "note": "This is one small glass. Its step scatters from glass to glass by 0.6 to 1.2 V, depending on the layer, so only the mean of many is a prediction. A state's shares are as the DFT code divides it among the atoms, and another division would give other shares.", "zero_of_the_shifts": "The blank only adds HfO₂ to HfO₂, which should shift nothing, yet its vacuum step lies 0.26 ± 0.05 V from that of the stack with no layer, for an unknown cause. So the zero of these shifts is unsure by about that much, and those from the blank were mostly more negative than the measured ones.", "threshold_shift_of_all_cells_V": {"mean": -0.796, "standard_error": 0.071, "cells": 125, "mean_from_the_stack_with_no_layer": -0.527}, "r2SCAN": {"vacuum_step_hafnia_less_silica_eV": -1.151, "slab_gap_eV": 3.076, "highest_filled_state_shares": {"O": 0.96, "Si": 0.0, "Hf": 0.04, "Po": 0.0, "Lu": 0.0}, "lowest_empty_state_shares": {"O": 0.49, "Si": 0.02, "Hf": 0.02, "Po": 0.46, "Lu": 0.0}, "threshold_shift_V": -0.626, "largest_force_left_eV_per_angstrom": 0.068, "dopants": {"Lu": {"effective_coordination_number": 5.5, "oxygen_bond_angstrom": 2.246, "share_of_its_oxygens_on_Si": 0.17, "share_of_its_oxygens_on_Hf": 0.83}, "Po": {"effective_coordination_number": 4.0, "oxygen_bond_angstrom": 2.124, "share_of_its_oxygens_on_Si": 0.39, "share_of_its_oxygens_on_Hf": 0.57}}, "Si_O_Si_bridges": 39, "oxygens_on_one_Si": 18, "O_O_bonds": 0}, "structure_from_the_learned_potentials": {"cell_angstrom": [10.5, 10.5, 30.0], "elements": "O O Si O Si Si Si O O O O Si O O O O O O O Si O Si O Si O Si Si O O Si O Si O O O O O Si O O Si O Si Si O O Si O O O O Si Si O O O Si O Si O O O O O O O O Si O Si Si O O O O O Hf O O Hf Hf Hf O O Hf O O O O O Hf O O Hf Hf Hf Hf O O O O O Hf O Hf O O O Hf O O O O O O O Hf Hf Hf Hf Hf O Hf Hf O O O O O O Hf O O Hf O O O Hf O O Hf O O O O Po Po O O O Po O O O O Po O O O O O O O Lu Po Po Lu", "tags": "10101110010010010110101010010010010000111011101000000100111001110110001011212111111121122221121212111121122121122222111111212111111121111221111111111111111111111111111", "positions_angstrom": [[0.327, 1.604, 11.659], [4.858, 1.587, 7.726], [4.867, 6.683, 9.651], [4.294, 5.002, 6.804], [2.722, 5.31, 11.524], [3.96, 0.495, 11.474], [1.769, 10.094, 13.648], [9.667, 4.363, 6.208], [8.791, 8.791, 8.352], [4.886, 7.853, 13.494], [9.619, 6.216, 7.872], [8.195, 3.984, 6.829], [5.684, 7.464, 10.827], [8.882, 0.385, 5.257], [7.023, 5.058, 6.473], [3.154, 5.665, 13.081], [2.601, 3.229, 5.992], [1.459, 0.989, 14.506], [8.449, 0.789, 12.425], [2.325, 1.642, 6.093], [0.234, 3.646, 13.672], [7.65, 1.052, 6.103], [9.892, 9.83, 19.091], [9.894, 7.629, 8.608], [6.702, 9.348, 12.52], [5.708, 5.776, 7.061], [1.197, 8.036, 6.332], [1.398, 6.257, 11.375], [0.794, 8.129, 7.93], [0.125, 5.529, 6.778], [3.558, 1.216, 10.076], [8.999, 10.402, 8.357], [2.305, 1.253, 7.696], [7.216, 7.727, 14.984], [0.942, 1.291, 5.35], [7.701, 0.554, 7.655], [5.988, 5.991, 8.648], [3.509, 1.893, 8.603], [4.28, 9.427, 11.361], [9.415, 6.144, 12.431], [3.683, 8.872, 18.558], [0.524, 9.231, 5.48], [5.366, 8.447, 12.089], [1.638, 1.327, 16.149], [1.341, 2.949, 16.244], [8.339, 3.732, 8.426], [4.686, 0.475, 16.903], [3.242, 3.494, 8.612], [4.696, 9.592, 7.169], [5.389, 7.23, 6.399], [7.774, 2.646, 6.05], [4.857, 0.524, 6.468], [4.173, 8.086, 7.076], [10.066, 4.754, 10.217], [3.883, 7.493, 8.57], [3.593, 0.827, 5.484], [8.596, 4.086, 9.96], [0.535, 0.473, 16.866], [10.32, 6.117, 11.066], [1.544, 5.079, 7.438], [6.196, 0.616, 5.569], [8.57, 2.682, 10.754], [3.854, 5.697, 10.446], [9.948, 7.424, 10.196], [0.556, 6.672, 5.711], [9.241, 0.339, 9.887], [2.644, 9.01, 14.478], [10.387, 0.167, 5.837], [2.803, 8.039, 6.216], [2.924, 4.26, 7.207], [9.342, 1.326, 11.168], [10.269, 0.291, 7.447], [2.986, 1.134, 20.202], [8.467, 1.05, 21.981], [6.087, 4.536, 22.919], [7.668, 9.773, 20.365], [1.812, 6.282, 23.896], [5.019, 6.312, 21.622], [0.893, 4.499, 21.04], [1.174, 6.284, 20.385], [2.267, 4.63, 17.342], [1.641, 2.566, 12.837], [1.937, 6.031, 18.611], [8.469, 7.902, 21.92], [9.497, 1.033, 23.674], [7.488, 2.664, 20.348], [2.508, 9.751, 21.995], [6.085, 1.035, 22.927], [8.283, 2.783, 24.021], [3.142, 8.034, 23.858], [6.975, 6.288, 22.301], [5.51, 1.82, 17.326], [5.317, 9.986, 15.765], [1.812, 9.779, 23.9], [4.113, 8.062, 22.037], [6.976, 2.784, 22.302], [1.259, 2.72, 20.366], [8.281, 6.278, 24.016], [8.72, 4.649, 17.326], [8.119, 1.17, 17.943], [2.602, 2.82, 22.056], [3.462, 2.915, 13.914], [9.499, 4.534, 23.661], [0.456, 8.18, 20.654], [8.846, 1.084, 19.91], [3.138, 1.031, 23.847], [0.061, 2.776, 22.958], [8.406, 7.979, 17.877], [6.976, 9.785, 22.304], [8.459, 4.567, 21.862], [2.567, 6.371, 21.991], [8.281, 9.779, 24.027], [0.06, 6.281, 22.96], [0.059, 9.779, 22.969], [6.085, 8.035, 22.928], [0.772, 4.529, 24.734], [4.144, 4.537, 22.035], [4.032, 0.988, 22.027], [8.225, 6.592, 16.407], [8.474, 4.495, 19.678], [5.216, 7.898, 15.51], [8.686, 5.311, 14.806], [9.497, 8.034, 23.67], [8.94, 8.132, 19.86], [3.14, 4.535, 23.846], [9.853, 2.967, 19.468], [3.524, 6.55, 15.516], [0.32, 0.969, 20.694], [6.217, 6.289, 16.637], [4.589, 10.248, 18.366], [7.366, 2.809, 16.956], [5.038, 9.813, 21.519], [0.772, 1.034, 24.743], [10.094, 3.944, 15.518], [9.727, 6.149, 19.684], [8.326, 10.196, 14.848], [4.092, 4.568, 19.961], [1.811, 2.78, 23.894], [0.771, 8.028, 24.741], [6.562, 4.12, 18.547], [1.409, 9.877, 20.141], [9.761, 7.968, 15.554], [2.238, 3.112, 18.676], [5.019, 2.695, 21.362], [6.39, 3.044, 15.082], [8.003, 4.554, 12.868], [5.336, 5.829, 18.652], [3.193, 1.03, 16.518], [3.61, 8.147, 20.016], [5.213, 1.265, 12.14], [1.931, 6.892, 14.386], [7.539, 4.975, 10.807], [4.368, 7.909, 17.461], [2.331, 3.766, 11.447], [2.148, 9.359, 18.387], [4.769, 4.274, 14.607], [6.064, 5.113, 13.151], [4.238, 4.441, 17.336], [2.617, 0.486, 12.466], [0.432, 9.355, 13.154], [7.208, 6.229, 20.158], [1.059, 5.481, 15.864], [8.869, 2.442, 15.717], [4.353, 2.608, 19.109], [8.938, 8.565, 13.785], [6.741, 0.684, 13.534], [9.236, 10.008, 16.972]]}, "structure_after_r2SCAN": {"cell_angstrom": [10.5, 10.5, 30.0], "elements": "O O Si O Si Si Si O O O O Si O O O O O O O Si O Si O Si O Si Si O O Si O Si O O O O O Si O O Si O Si Si O O Si O O O O Si Si O O O Si O Si O O O O O O O O Si O Si Si O O O O O Hf O O Hf Hf Hf O O Hf O O O O O Hf O O Hf Hf Hf Hf O O O O O Hf O Hf O O O Hf O O O O O O O Hf Hf Hf Hf Hf O Hf Hf O O O O O O Hf O O Hf O O O Hf O O Hf O O O O Po Po O O O Po O O O O Po O O O O O O O Lu Po Po Lu", "tags": "10101110010010010110101010010010010000111011101000000100111001110110001011212111111121122221121212111121122121122222111111212111111121111221111111111111111111111111111", "positions_angstrom": [[0.357, 1.586, 11.612], [4.858, 1.587, 7.726], [4.88, 6.688, 9.634], [4.294, 5.002, 6.804], [2.743, 5.284, 11.485], [3.998, 0.484, 11.447], [1.759, 10.055, 13.545], [9.667, 4.363, 6.208], [8.791, 8.791, 8.352], [4.861, 7.809, 13.399], [9.619, 6.216, 7.872], [8.195, 3.984, 6.829], [5.735, 7.465, 10.778], [8.882, 0.385, 5.257], [7.023, 5.058, 6.473], [3.146, 5.608, 13.044], [2.601, 3.229, 5.992], [1.442, 0.946, 14.408], [8.453, 0.793, 12.387], [2.325, 1.642, 6.093], [0.306, 3.671, 13.555], [7.65, 1.052, 6.103], [9.959, 9.708, 18.91], [9.894, 7.629, 8.608], [6.714, 9.33, 12.486], [5.708, 5.776, 7.061], [1.197, 8.036, 6.332], [1.42, 6.239, 11.352], [0.794, 8.129, 7.93], [0.125, 5.529, 6.778], [3.586, 1.227, 10.07], [8.999, 10.402, 8.357], [2.305, 1.253, 7.696], [7.272, 7.678, 14.834], [0.942, 1.291, 5.35], [7.701, 0.554, 7.655], [5.988, 5.991, 8.648], [3.509, 1.893, 8.603], [4.313, 9.419, 11.296], [9.427, 6.147, 12.389], [3.756, 8.764, 18.391], [0.524, 9.231, 5.48], [5.388, 8.44, 12.029], [1.663, 1.266, 16.035], [1.349, 2.882, 16.131], [8.339, 3.732, 8.426], [4.71, 0.38, 16.73], [3.242, 3.494, 8.612], [4.696, 9.592, 7.169], [5.389, 7.23, 6.399], [7.774, 2.646, 6.05], [4.857, 0.524, 6.468], [4.173, 8.086, 7.076], [10.094, 4.752, 10.189], [3.883, 7.493, 8.57], [3.593, 0.827, 5.484], [8.618, 4.093, 9.943], [0.586, 0.411, 16.783], [10.345, 6.11, 11.038], [1.544, 5.079, 7.438], [6.196, 0.616, 5.569], [8.599, 2.702, 10.761], [3.879, 5.704, 10.433], [9.972, 7.432, 10.193], [0.556, 6.672, 5.711], [9.239, 0.345, 9.878], [2.594, 8.961, 14.39], [10.387, 0.167, 5.837], [2.803, 8.039, 6.216], [2.924, 4.26, 7.207], [9.362, 1.33, 11.148], [10.269, 0.291, 7.447], [3.006, 0.994, 19.998], [8.488, 0.918, 21.78], [6.12, 4.398, 22.715], [7.714, 9.643, 20.163], [1.846, 6.144, 23.692], [5.063, 6.174, 21.4], [0.922, 4.369, 20.845], [1.206, 6.162, 20.216], [2.328, 4.547, 17.197], [1.691, 2.551, 12.764], [2.049, 5.954, 18.47], [8.494, 7.751, 21.707], [9.531, 0.895, 23.47], [7.527, 2.531, 20.142], [2.554, 9.617, 21.793], [6.119, 0.897, 22.722], [8.317, 2.645, 23.816], [3.175, 7.896, 23.653], [7.008, 6.15, 22.097], [5.57, 1.701, 17.13], [5.34, 9.91, 15.58], [1.846, 9.641, 23.695], [4.158, 7.929, 21.851], [7.009, 2.646, 22.097], [1.293, 2.589, 20.184], [8.315, 6.14, 23.812], [8.813, 4.558, 17.162], [8.182, 1.048, 17.739], [2.645, 2.686, 21.851], [3.466, 2.911, 13.892], [9.533, 4.396, 23.457], [0.512, 8.065, 20.476], [8.89, 0.958, 19.727], [3.171, 0.893, 23.643], [0.094, 2.638, 22.753], [8.435, 7.886, 17.71], [7.009, 9.647, 22.1], [8.49, 4.447, 21.648], [2.619, 6.224, 21.79], [8.314, 9.641, 23.823], [0.093, 6.143, 22.756], [0.093, 9.641, 22.765], [6.118, 7.897, 22.724], [0.806, 4.391, 24.53], [4.18, 4.403, 21.843], [4.07, 0.849, 21.838], [8.262, 6.504, 16.251], [8.544, 4.359, 19.48], [5.285, 7.802, 15.391], [8.736, 5.249, 14.675], [9.531, 7.896, 23.465], [9.012, 8.027, 19.68], [3.173, 4.397, 23.642], [9.899, 2.834, 19.26], [3.547, 6.511, 15.452], [0.35, 0.839, 20.527], [6.282, 6.142, 16.454], [4.623, 10.169, 18.197], [7.41, 2.683, 16.791], [5.082, 9.679, 21.321], [0.806, 0.896, 24.539], [10.129, 3.874, 15.404], [9.759, 6.034, 19.507], [8.363, 10.132, 14.75], [4.192, 4.44, 19.741], [1.845, 2.642, 23.69], [0.804, 7.89, 24.537], [6.632, 3.988, 18.327], [1.465, 9.769, 19.933], [9.825, 7.889, 15.376], [2.295, 3.022, 18.517], [5.056, 2.557, 21.159], [6.384, 2.965, 14.947], [8.015, 4.538, 12.795], [5.422, 5.695, 18.531], [3.229, 0.976, 16.368], [3.688, 8.027, 19.832], [5.234, 1.237, 12.158], [1.962, 6.836, 14.322], [7.563, 4.993, 10.765], [4.542, 7.828, 17.346], [2.377, 3.738, 11.363], [2.217, 9.204, 18.177], [4.799, 4.247, 14.576], [6.134, 5.134, 13.133], [4.273, 4.293, 17.067], [2.638, 0.448, 12.405], [0.416, 9.341, 13.026], [7.19, 6.07, 19.909], [1.094, 5.438, 15.754], [8.866, 2.394, 15.467], [4.388, 2.454, 18.92], [8.969, 8.528, 13.645], [6.788, 0.64, 13.513], [9.311, 9.869, 16.812]]}, "run_times": ["melt and quench of 2 cells with the learned potential PET-MAD, 64 runs (167 atoms): 2,198 to 5,566 s each on 4 vCPUs (AMD EPYC, Intel Xeon).", "r²SCAN relaxation, 126 runs (167 atoms): 464 to 2,508 s each on 16 vCPUs (AMD EPYC, Intel Xeon).", "HSE06 single point, 4 runs (167 atoms): 649 to 1,400 s each on 16 vCPUs (AMD EPYC, Intel Xeon)."]}